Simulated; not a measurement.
{"formula": "SrTaF7", "space_group": "P2_1/m", "property": "large polarons", "method": {"name": "r²SCAN, by Fröhlich's model and Feynman's solution of it, from the band masses, the Born charges and the vibrations at Γ", "program": "dft", "known_error": "In our tests on six simple semiconductors and halides, the electrons' coupling lay within 20% of the value that follows from measurements in five (listed by Devreese, arXiv:cond-mat/0004497) and was half of it in CuCl (whose measured phonon we took from memory), and holes, edges of d or f bands and compounds of Pb, Bi or Po weren't tested."}, "notes": ["Spin–orbit coupling is left out. Where the edge is made of the p, d or f levels of Ta, it can change a mass severalfold, and the other values change with the mass.", "Masses are in electron masses, at the polar phonons' energy from each band edge, and α is the Fröhlich coupling. The model leaves out short-range forces, which can trap a carrier whatever its α.", "Here k is in the reciprocal vectors of the cell that is given.", "The remaining notes are on the crystal's structure and ground state.", "The gap of a halide in r²SCAN is typically 25 to 35% too narrow, by our tests."], "caution": "Some of these results are doubtful; see the notes after them.", "structure": {"cell": {"a": 4.874, "b": 7.219, "c": 6.717, "beta": 94.31}, "sites": [["Sr", "2e", 0.0314, 0.25, 0.3168], ["Ta", "2e", 0.4644, 0.25, 0.7817], ["F", "2e", 0.1667, 0.25, 0.9541], ["F", "2e", 0.5839, 0.25, 0.5054], ["F", "2e", 0.6486, 0.25, 0.0518], ["F", "4f", 0.1925, 0.0758, 0.6412], ["F", "4f", 0.3235, 0.5266, 0.2153]], "relaxed_in": "r²SCAN", "starting_structure": "a calculated one from the Materials Project"}, "values": {"electron_frohlich_coupling": null, "electron_polaron_binding_meV": null, "electron_polaron_mass_m_e": null, "hole_frohlich_coupling": 12.0, "hole_polaron_binding_meV": null, "hole_polaron_mass_m_e": null, "mean_longitudinal_polar_phonon_meV": 43}, "ground_state": {"method": "r²SCAN", "program": "dft", "energy_above_hull_meV_per_atom": 0, "magnetic_order": "none"}, "notes_on_the_results": {"notes": ["ε∞ is 2.39 and ε₀ is 8.26, and 1/ε∞ − 1/ε₀, as a mean over directions, is 0.297. The longitudinal polar modes that screen most lie between 19 and 80 meV. One mean stands for them only roughly.", "Electrons, at the zone-boundary point k = (0, 0, 0.5): the conductivity mass is 8.5, and α uses ⟨√m⟩² = 11. Summed over the polar modes, α is 18.32, and with a mean phonon of 43 meV the length √(ħ/2mω) is 2.8 Å. The polaron is bound by 1650 meV, and its mass is 92000. With the band's anisotropy, the coupling is taken to add to the polaron's mass as α = 27.63 would in a round band. By direction and band, the masses run from about 3.5 to 55 or more, so one mass stands for them only roughly. The polaron's binding and mass are unsure, since so strongly coupled a carrier may well trap itself and hop, which a large polaron's model doesn't describe. None of these numbers for the electrons counts as a value, since in r²SCAN another valley, or a flat stretch of the band, lies within 0.05 eV of their edge, and the model leaves that out.", "Holes, at Γ: the conductivity mass is 4.4, and α uses ⟨√m⟩² = 4.8. Summed over the polar modes, α is 12.03, and with a mean phonon of 43 meV the length √(ħ/2mω) is 4.3 Å. The polaron is bound by 790 meV, and its mass is 2400. With the band's anisotropy, the coupling is taken to add to the polaron's mass as α = 13.75 would in a round band. By direction and band, the masses run from about 2.4 to 8.8 or more, so one mass stands for them only roughly. The polaron's binding and mass count as no value, since so strongly coupled a carrier may well trap itself and hop, which a large polaron's model doesn't describe."]}, "run_times": {"this_property": ["r²SCAN DFPT Γ-point phonons, permittivity and Born charges with their ground state (18 atoms, 40 k-points): 5.5 min on 16 vCPUs (Intel Xeon).", "r²SCAN single point with band energies, 2 runs (18 atoms, 40 k-points, bands at 105 k-points): 8 to 11 s each on 16 vCPUs.", "r²SCAN single point with band energies, 2 runs (18 atoms, 40 k-points, bands at 8 k-points): 7 s each on 4 vCPUs (AMD EPYC).", "Together these used 93 vCPU-minutes."]}}